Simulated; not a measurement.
{"formula": "Li2PuI6", "space_group": "P-31m", "property": "magnetic ordering temperature, exchange couplings and magnons", "method": {"name": "r²SCAN+rVV10 fit to collinear orders' energies, with a classical Monte Carlo", "program": "The DFT code and UppASD 6.0.2", "known_error": "Our tests had too few crystals with such spins to give its error."}, "notes": ["The couplings are from the energies of collinear orders, with the relaxed crystal held. 10 runs were made, in cells of up to 36 atoms. The k-meshes have 16 to 48 points. The order's distortion, which is averaged out of the structure, is left out of these runs too. It lowers the calculated order, so the model can understate that order's stability and its ordering temperature.", "The Curie–Weiss temperature is much rougher than an ordering temperature, and can have the wrong sign where couplings compete.", "With the same couplings, quantum spins S would have mean-field and Curie–Weiss temperatures (S + 1)/S times as large as these classical ones.", "The remaining notes are on the crystal's structure and ground state.", "A partly filled 5f shell has several states in r²SCAN, and a calculation can end in one that is up to 0.1 eV per atom above the lowest, with another gap and another ranking of the magnetic orders.", "r²SCAN puts the filled 5f levels of plutonium too high and the empty ones too low, so the real gap may be much wider than r²SCAN's, as it was by 1.5 to 2 eV in our tests of three dioxides.", "r²SCAN+rVV10 can choose the wrong magnetic order, or give one to a crystal that really has none."], "caution": "Some of these results are doubtful; see the notes after them.", "values": {"neel_temperature_K": null}, "structure": {"cell": {"a": 7.348, "c": 6.873}, "sites": [["Li", "2c", "1/3", "2/3", 0], ["Pu", "1a", 0, 0, 0], ["I", "6k", 0.3347, 0, 0.2491]], "relaxed_in": "r²SCAN+rVV10", "starting_structure": "a calculated one, made by putting other elements into a structure from the Materials Project or the Crystallography Open Database and relaxing it with the learned potential PET-OMat"}, "ground_state": {"method": "r²SCAN+rVV10", "program": "dft", "energy_above_hull_meV_per_atom": 0, "magnetic_order": "antiferromagnetic"}, "notes_on_the_results": {"notes": ["The fit is too poor for any of the figures below to be given as a value. Such a misfit comes from couplings of more than two spins, from orbitals that are filled differently in different orders, or from longer couplings than could be fitted.", "They are fitted to E = −Σ J e·e over pairs of unit vectors, so a positive J favours parallel spins. There are 2 couplings, out to 7.3 Å, which take in those of longer bonds. Of the couplings, 1 is too small to tell from none, and taken as none. The fit misses the energies by 2.6 meV per spin, where those energies span 12 meV per spin. The spins are Pu 4.0 μB, by the orders' net moments. Spin–orbit coupling is left out, and the functional describes the f moments of Pu badly, so what follows may be far from the truth.", "The chief couplings in meV, each with the first atom's number of such neighbours and how their spins lie: Pu–Pu −4.51 (2 at 6.87 Å, opposed).", "All of one atom's couplings add up to: Pu +9.02 meV. In such a sum each counts as positive where it favours this order. In the model, parallel spins lie 9.0 meV per spin above this order, with the structure held.", "In the model this order is stable against every small turn, so no spiral, canting or other order lies lower.", "In a classical Monte Carlo (UppASD) it orders at 1.1 K, against 35 K in mean field. Its couplings of over a twentieth of the strongest join the spins only into chains. The Monte Carlo's figure then rests on what little holds the order together, and on the shape of the sample that was simulated, so it isn't given as a value. Whether and where the real crystal orders would also depend on quantum fluctuations and on the anisotropy, which is left out. The Curie–Weiss temperature is −35 K for these classical spins.", "Magnons, by UppASD's linear spin-wave theory without anisotropy: their band is 4.5 meV wide, and long waves travel at 4.7 km/s in the fastest direction. The long waves' speed in the slowest direction couldn't be settled.", "The remaining notes are on the crystal's structure and ground state.", "The ground state's moments on plutonium are the spins alone, without the orbital moments that spin–orbit coupling brings. The real moments on plutonium, and their order, may be quite different, or they may vanish.", "In its magnetic order, a distortion strains the crystal by up to 1.0% and shifts atoms by up to 0.03 Å, which is averaged out in the structure that is given."]}, "run_times": {"this_property": ["r²SCAN+rVV10 single point, 10 runs (spin-polarised): from 47 s (18 atoms, 48 k-points) to 9.5 min (36 atoms, 18 k-points) on 16 vCPUs, summing to 37 min.", "UppASD, classical Heisenberg Monte Carlo temperature scan with the model's ground state and spin waves (2 spins and 2 couplings per cell, supercells of some thousands of spins): 20 s on 16 vCPUs (AMD EPYC).", "Together these used 10 vCPU-hours."]}}